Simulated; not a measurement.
{"formula": "C13H9BrF5N", "space_group": "Pc", "property": "Bader charges", "method": {"name": "r²SCAN+rVV10, with Bader's analysis of the density", "program": "our DFT code", "known_error": "In our tests on over 100 crystals, our DFT code's and VASP's mean charges of an element differed by 0.01 e in the median, and by about 0.3 e at most, in perchlorates, where our DFT code's match a calculation with all the electrons."}, "notes": ["Sites are numbered by element in the order of the structure's list, and are given only where an element's atoms differ by 0.05 e or more.", "A Bader charge is not an oxidation state: in a salt it's usually smaller, and in an alloy it also counts how the atoms share the space.", "Our own script averages the atoms' charges, and gives any maximum of the density on a bond between two like atoms of a non-metal or metalloid to those atoms.", "The remaining notes are on the crystal's structure and ground state.", "In a crystal of molecules, the gap in r²SCAN+rVV10 was typically 35 to 45% narrower than by G₀W₀ in our tests."], "values": {"mean_charges_e": {"C": 0.28, "H": 0.17, "N": -1.14, "Br": -0.71, "F": -0.68}, "charges_of_unlike_sites_e": {"C1": -0.01, "C2": -0.01, "C3": -0.01, "C4": 0.0, "C5": 0.23, "C6": 0.26, "C7": 0.1, "C8": 0.61, "C9": 0.62, "C10": 0.63, "C11": 0.63, "C12": 0.66, "C13": -0.04, "H1": 0.09, "H2": 0.07, "H3": 0.47, "H4": 0.47, "H5": 0.12, "H6": 0.12, "H7": 0.05, "H8": 0.07, "H9": 0.08}, "mean_basin_volumes_Å3": {"C": 10.0, "H": 5.6, "N": 10.8, "Br": 42.6, "F": 15.4}}, "structure": {"cell": {"a": 11.246, "b": 7.647, "c": 7.74, "beta": 100.54}, "sites": [["C", "2a", 0, 0.115, 0], ["C", "2a", 0.0149, 0.312, 0.7613], ["C", "2a", 0.1188, 0.1523, 0.0781], ["C", "2a", 0.1334, 0.3504, 0.8379], ["C", "2a", 0.1832, 0.2707, -0.0044], ["C", "2a", 0.3962, 0.2039, 0.9884], ["C", "2a", 0.5245, 0.2342, 0.0752], ["C", "2a", 0.5753, 0.1392, 0.2235], ["C", "2a", 0.6006, 0.349, 0.0083], ["C", "2a", 0.6949, 0.1581, 0.3045], ["C", "2a", 0.7212, 0.3687, 0.0858], ["C", "2a", 0.769, 0.2726, 0.2342], ["C", "2a", 0.9481, 0.1951, 0.8429], ["H", "2a", 0.1599, 0.0914, 0.2012], ["H", "2a", 0.1867, 0.4409, 0.7763], ["H", "2a", 0.3255, 0.4437, 0.0541], ["H", "2a", 0.324, 0.2887, 0.2088], ["H", "2a", 0.3718, 0.0667, -0.0006], ["H", "2a", 0.3817, 0.2406, 0.85], ["H", "2a", 0.8551, 0.1661, 0.7834], ["H", "2a", 0.9487, 0.0227, 0.0628], ["H", "2a", 0.9756, 0.3734, 0.6381], ["N", "2a", 0.309, 0.3097, 0.0724], ["Br", "2a", 0.3444, 0.2827, 0.4979], ["F", "2a", 0.5081, 0.0226, 0.2897], ["F", "2a", 0.5597, 0.4414, 0.8638], ["F", "2a", 0.7389, 0.0664, 0.4491], ["F", "2a", 0.7913, 0.4805, 0.0183], ["F", "2a", 0.8841, 0.2908, 0.3092]], "relaxed_in": "r²SCAN+rVV10", "starting_structure": "a measured one from the Crystallography Open Database"}, "ground_state": {"method": "r²SCAN+rVV10", "program": "our DFT code", "energy_above_hull_meV_per_atom": 313, "magnetic_order": "none"}, "notes_on_the_results": {"notes": ["The basins leave out 5% of the cell, where the density is under 0.001 electrons per bohr³."]}, "run_times": {"this_property": ["Our DFT code, r²SCAN+rVV10 single point with Bader charges (58 atoms, 60 k-points): 28 s on 16 vCPUs (AMD EPYC)."]}}